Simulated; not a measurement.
{"compound": "Mg(C6H13N)(C5H5)2", "formula": "C16H23MgN", "g_per_mol": 253.7, "ligands_with_charges_guessed_from_their_bond_lengths": {"C6H13N": "NC1CCCCC1, bound by 1 N", "C5H5": "c1cc[cH-]c1, bound 1 by 2 C, 1 by 5 C"}, "crystal": "The start is a measured structure (at 295 K, Xia et al., 2003, doi:10.1021/om030452v; COD 4062296). As it's used here, it's in P2_1/c and is made of molecules, with 8 C16H23MgN in a primitive cell.", "method": "Plane-wave PAW DFT in VASP 6.6.1, at 520 eV, without spin–orbit coupling. rev-vdW-DF2 relaxed the crystal, with its cell and in its starting symmetry unless a mode at Γ proved clearly unstable, and the free molecule. r²SCAN-D4, r²SCAN+rVV10 and, in all but the dearest crystals, PBE0-D4 are single points on those structures. The compound is taken to stay this crystal and to evaporate whole: melting, other crystal forms, the loss of a ligand and decomposition weren't calculated, so a value doesn't show that it can be sublimed. Each molecule is in a cube that keeps it over 9 Å from its images, with a dipole correction. The crystal's k-mesh is 2×2×1 for its energies, in a primitive cell of 10.7×14.1×19.2 Å, and repeats over at least 10.5 Å for its relaxation. PBE0's exact exchange is cut off at 7 Å in both phases. No larger or smaller molecule was tried in the vapour. Its vibrations weren't calculated, so it has no vapour pressure, and the crystal's stability is untested.", "known_errors": ["In a check against measurements, rev-vdW-DF2 met our marks for enthalpies and temperatures, but missed our mark for changes between like compounds. They're mostly halides, carbonyls, cyclopentadienyls and β-diketonates, with no amide or alkoxide. Some vibrations, single points and gases' shapes were redone after its first scores.", "On 69 measured crystals the enthalpy's mean error was 13% in rev-vdW-DF2, 13% in r²SCAN-D4, 19% in r²SCAN+rVV10 and 11% in PBE0-D4, with biases of +8%, +3%, +17% and +3%. Part of that is the measurements', as two of one compound differ by 13% on average, in the 39 that have several. In rev-vdW-DF2 the change between 92 like pairs was off by 14 kJ/mol (81% of its mean size), with the right sign in 40 of the 53 changes of 10 kJ/mol or more.", "On 29, the kelvins at which a measured pressure is reached were off by 8%, 12%, 8% and 12%, in that order of methods, and the pressures by a mean 1.0, 1.6, 1.0 and 1.7 powers of ten. For the 16 metal-organics, hypothetical packings included, log10 of the calculated pressure over the measured one averaged +1.2, +1.9, +0.1 and +2.4, and 9 M(acac)3's entropies of sublimation were 12 to 20% too high, which r²SCAN+rVV10's high enthalpies offset.", "Hypothetical packings were off by 24% in 25 enthalpies and 15% in 6 temperatures, in rev-vdW-DF2. The worst temperature, ZrBr4's, was off by -44%.", "A second DFT program, our DFT code, repeated 44 early crystals' static energies on the same structures. It differed by a mean 1.5% in r²SCAN+rVV10, but was always lower in rev-vdW-DF2: by 4 to 7% for compounds with carbon, and by up to 18% for halides.", "In small crystals, 680 eV (six tested) or finer grids (five) moved the static energies by 0.6% at most. Another 3 Å on the least vacuum and the mesh's least repeat (eleven) moved them by up to 0.3%, or 2% in SbI3. A larger cell for the vibrations moved six crystals' entropies by up to 1.6%, and their lowest optical modes by up to 7%, but in 39 whose first cell had forces of over 0.04 eV/Å it moved the entropy by up to 6%, and in 17 of those a low mode by 10 to 58%. ", "For a random 30 early molecules of over 35 atoms, a longer search of the gas's shapes, from another seed, gained at most 0.6 kJ/mol (0.3% of the static energy). "], "spin": {"net_unpaired_electrons": "0", "about": "No other spin of the crystal's own molecule was calculated."}, "sublimation": [{"change": "Mg(C6H13N)(C5H5)2, crystal → Mg(C6H13N)(C5H5)2, gas", "static_energy_kJ_per_mol": {"rev-vdW-DF2": 138.9, "r²SCAN-D4": 126.4, "r²SCAN+rVV10": 142.6, "PBE0-D4": 123.0, "range": "19.6 kJ/mol, 15% of their mean size"}, "enthalpy_at_298_K_kJ_per_mol_guessed_as_2RT_less": {"rev-vdW-DF2": 133.9, "r²SCAN-D4": 121.5, "r²SCAN+rVV10": 137.7, "PBE0-D4": 118.0, "range": "19.7 kJ/mol, 15% of their mean size"}}], "parts_of_the_first_static_energy_kJ_per_mol": {"parting_the_rigid_molecules_in_rev-vdW-DF2": 149.3, "their_relaxing_in_the_gas_in_rev-vdW-DF2": -10.5, "the_D4_term_of_r²SCAN-D4": 67.3, "the_D4_term_of_PBE0-D4": 110.1}, "in_rev-vdW-DF2": {"mean_bonds_Å": {"measured": {"Mg–C": 2.408, "Mg–N": 2.103}, "relaxed_crystal": {"Mg–C": 2.404, "Mg–N": 2.122}, "gas": {"Mg–C": 2.675, "Mg–N": 2.132}}, "crystal": {"density_g_per_cm3": 1.17, "short_contacts_between_molecules_Å": {"C···H": 2.36, "H···H": 2.06, "N···C": 3.34, "Mg···C": 3.79}, "space_group": "P2_1/c", "hall_symbol": "-P 2ybc", "cell_Å_and_degrees": [10.655, 19.212, 14.072, 90.0, 90.939, 90.0], "fractional_sites": "Mg 0.4250 0.6298 0.3233; Mg 0.9263 0.6722 0.0432; N 0.5095 0.5667 0.2191; N 0.0248 0.7459 0.1293; C 0.2860 0.6437 0.1170; C 0.3307 0.7039 0.1643; C 0.2106 0.6054 0.1804; C 0.4751 0.3418 0.1985; C 0.5963 0.3762 0.1655; C 0.4245 0.3789 0.2862; C 0.5767 0.4539 0.1468; C 0.4055 0.4567 0.2675; C 0.5274 0.4907 0.2353; C 0.2815 0.7038 0.2578; C 0.2077 0.6417 0.2679; C 0.3834 0.6485 0.4888; C 0.4463 0.5837 0.4776; C 0.4672 0.7023 0.4628; C 0.5698 0.5979 0.4454; C 0.5822 0.6711 0.4352; C 0.7606 0.6833 0.1994; C 0.7020 0.6759 0.1086; C 0.8397 0.6253 0.2153; C 0.9702 0.9690 0.1366; C 0.1055 0.9418 0.1368; C 0.8855 0.9252 0.0711; C 0.1100 0.8647 0.1646; C 0.8908 0.8482 0.0988; C 0.0250 0.8205 0.0997; C 0.7432 0.6118 0.0689; C 0.8310 0.5810 0.1345; C 0.0850 0.6942 0.9236; C 0.9717 0.7242 0.8882; C 0.0678 0.6210 0.9289; C 0.8847 0.6691 0.8707; C 0.9443 0.6055 0.8953; H 0.3087 0.6283 0.0446; H 0.3910 0.7439 0.1346; H 0.1636 0.5561 0.1653; H 0.4905 0.2862 0.2142; H 0.4048 0.3441 0.1396; H 0.6316 0.3505 0.1011; H 0.6705 0.3697 0.2206; H 0.3358 0.3550 0.3087; H 0.4914 0.3721 0.3465; H 0.6647 0.4787 0.1245; H 0.5071 0.4611 0.0879; H 0.3324 0.4644 0.2115; H 0.3714 0.4829 0.3322; H 0.5984 0.4854 0.2933; H 0.2847 0.7470 0.3080; H 0.1507 0.6284 0.3291; H 0.2874 0.6555 0.5126; H 0.4072 0.5326 0.4927; H 0.4469 0.7579 0.4630; H 0.6422 0.5598 0.4291; H 0.6656 0.6985 0.4113; H 0.4516 0.5737 0.1604; H 0.5942 0.5886 0.2006; H 0.7503 0.7279 0.2465; H 0.6350 0.7121 0.0761; H 0.9006 0.6165 0.2773; H 0.9670 0.0243 0.1150; H 0.9342 0.9666 0.2099; H 0.1452 0.9487 0.0650; H 0.1650 0.9726 0.1863; H 0.7876 0.9437 0.0730; H 0.9160 0.9310 0.9967; H 0.2070 0.8446 0.1618; H 0.0790 0.8586 0.2388; H 0.8537 0.8417 0.1712; H 0.8303 0.8169 0.0505; H 0.0614 0.8221 0.0264; H 0.7102 0.5891 0.0020; H 0.8777 0.5308 0.1265; H 0.1696 0.7224 0.9451; H 0.9544 0.7795 0.8759; H 0.1375 0.5831 0.9533; H 0.7886 0.6750 0.8443; H 0.9020 0.5539 0.8917; H 0.1167 0.7286 0.1331; H 0.9938 0.7437 0.1982"}, "gas": {"Mg(C6H13N)(C5H5)2": {"search": "The learned potential OrbMol-v2 relaxed 24 shaken starts, with any groups turned, and no other isomer tried. DFT relaxed the shape that it has in the crystal's start, and the potential's lowest. They ended within 0.3 kJ/mol. One ring was then turned halfway to its next atom and it was relaxed again, which gained under 0.3 kJ/mol, if anything.", "ligand_atoms_at_bonding_distance": "Mg has 7 C and 1 N", "dipole_D": 4.87, "structure_Å": "Mg -0.618 1.006 0.721; N -0.731 -0.885 -0.258; C -2.003 2.774 -0.061; C -1.398 2.199 -1.214; C -0.974 3.351 0.734; C 2.300 -2.677 -2.788; C 0.834 -2.822 -3.206; C 2.563 -1.302 -2.166; C -0.104 -2.549 -2.025; C 1.620 -1.035 -0.988; C 0.159 -1.170 -1.414; C 0.005 2.405 -1.123; C 0.267 3.118 0.083; C -1.143 0.474 2.922; C -1.464 -0.905 2.872; C 0.290 0.589 2.801; C -0.263 -1.637 2.732; C 0.812 -0.723 2.679; H -3.070 2.799 0.157; H -1.921 1.701 -2.029; H -1.112 3.873 1.679; H 2.961 -2.836 -3.655; H 2.548 -3.463 -2.051; H 0.644 -3.827 -3.615; H 0.613 -2.105 -4.019; H 3.610 -1.222 -1.832; H 2.416 -0.520 -2.934; H -1.160 -2.622 -2.344; H 0.049 -3.317 -1.242; H 1.822 -1.758 -0.174; H 1.801 -0.030 -0.567; H -0.056 -0.397 -2.177; H 0.748 2.105 -1.861; H 1.245 3.445 0.432; H -1.827 1.284 3.180; H -2.466 -1.325 2.952; H 0.871 1.500 2.958; H -0.180 -2.723 2.679; H 1.868 -0.977 2.583; H -0.526 -1.531 0.525; H -1.704 -1.073 -0.527"}}}, "notes_on_the_results": {"doubts": ["In the gas Mg–C is over 6% from the crystal's length, so the molecule's own bonding changes as it leaves."]}, "run_times": ["r²SCAN single point on a molecule, to choose its spin, in VASP (41 atoms): 64 s on 16 vCPUs (AMD EPYC).", "rev-vdW-DF2 relaxation of a crystal and its cell in VASP (328 atoms): 3,517 s on 32 vCPUs (AMD EPYC).", "single points on a crystal, up to r²SCAN+rVV10, in VASP (328 atoms): 2,535 s on 32 vCPUs (AMD EPYC).", "single points on a crystal, up to PBE0, in VASP (328 atoms): 16,449 s on 32 vCPUs (AMD EPYC).", "rev-vdW-DF2 single point on a molecule in its crystal's shape, in VASP, 2 runs (41 atoms): 72 to 104 s each on 16 vCPUs (AMD EPYC).", "a search of a molecule's shapes, with the learned potential OrbMol-v2 (41 atoms): 334 s on 8 vCPUs (AMD EPYC).", "rev-vdW-DF2 relaxation of a molecule in VASP, 3 runs (41 atoms): 914 to 2,148 s each on 16 vCPUs (AMD EPYC).", "single points on a molecule, up to r²SCAN+rVV10, in VASP (41 atoms): 427 s on 16 vCPUs (AMD EPYC).", "single points on a molecule, up to PBE0, in VASP (41 atoms): 427 s on 16 vCPUs (AMD EPYC)."]}